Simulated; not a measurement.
{"formula": "BeSeO4·4H2O", "space_group": "Cmce", "property": "effective masses", "method": {"name": "r²SCAN+rVV10 without spin–orbit coupling or phonons, as the bare bands' conductivity masses, averaged over each edge's carriers at 300 K", "program": "The DFT code and BoltzTraP2 26.3.1"}, "notes": ["A carrier's mass is the harmonic mean over directions.", "The distance to the next band is the least at one k-point, among the states within 0.1 eV of the edge.", "Values are capped at 50 mₑ. A heavier mass is only rough, and the interpolation's noise can make it far too light.", "The remaining notes are on the crystal's structure and ground state.", "In a crystal of molecules, the gap in r²SCAN+rVV10 was typically 35 to 45% narrower than by G₀W₀ in our tests."], "caution": "Some of these results are doubtful; see the notes after them.", "values": {"electron_mass_mₑ": 0.69, "electron_masses_by_direction_mₑ": {"along b": 0.68, "along c": 0.69, "along a": 0.71}, "electron_density_of_states_mass_mₑ": 0.68, "effective_density_of_conduction_states_at_300_K_per_cm3": 1.4e+19, "conduction_bottom_at": "Γ", "distance_to_the_next_conduction_band_eV": 0.71, "hole_mass_mₑ": 5.5, "hole_masses_by_direction_mₑ": {"along c": 2.0, "along a": 20, "along b": "over 50"}, "hole_density_of_states_mass_mₑ": 8.4, "effective_density_of_valence_states_at_300_K_per_cm3": 6.2e+20, "valence_top_at": "Γ", "distance_to_the_next_valence_band_eV": 0.0}, "structure": {"cell": {"a": 12.099, "b": 11.337, "c": 10.346}, "sites": [["Be", "8f", 0, 0.252, 0.2256], ["H", "16g", 0.0668, 0.073, 0.1499], ["H", "16g", 0.0669, 0.1245, 0.5735], ["H", "16g", 0.1411, 0.155, 0.8295], ["H", "16g", 0.1462, 0.2059, 0.3618], ["Se", "8d", 0.2456, 0, 0], ["O", "8f", 0, 0.1229, 0.1627], ["O", "8f", 0, 0.136, 0.628], ["O", "16g", 0.1162, 0.2345, 0.8017], ["O", "16g", 0.1677, 0.0173, 0.8708], ["O", "16g", 0.1763, 0.1178, 0.4839]], "relaxed_in": "r²SCAN+rVV10", "starting_structure": "a calculated one from the Materials Project"}, "ground_state": {"method": "r²SCAN+rVV10", "program": "dft", "energy_above_hull_meV_per_atom": 0, "magnetic_order": "none"}, "notes_on_the_results": {"notes": ["Holes, whose edge lies at Γ: 2.02 mₑ along c, 20.3 along a and 150 along b, with a harmonic mean of 5.45. Their density-of-states mass, with all bands and valleys, is 8.44 mₑ. At the edge's own wavevector, the next band lies 0.04 eV lower. Among the states within 0.1 eV of the edge, that vertical distance falls to zero."], "on_the_method": {"known_error": "We have no test on crystals of molecules or on bands as narrow as its holes', whose masses depend strongly on the functional, and whose real carriers often hop as small polarons."}}, "run_times": {"this_property": ["r²SCAN+rVV10 single point with band energies, 5 runs (72 atoms, 16 k-points): from 35 s (bands at 24 k-points) to 1.8 min (bands at 165 k-points) on 16 vCPUs, summing to 5.8 min.", "BoltzTraP2, band interpolation and Boltzmann transport (72 atoms, 14 bands, 303 irreducible k-points): 3 s on 4 vCPUs (Intel Xeon).", "Together these used 94 vCPU-minutes."]}}